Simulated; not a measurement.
{"formula": "PbSbF7", "space_group": "P-1", "property": "electronic permittivity and Born charges", "method": {"name": "HSE06 perturbation theory, with the ions held, on the structure from r²SCAN+rVV10", "program": "dft", "known_error": "In our tests of HSE06 on 19 crystals without moments, the electronic permittivity was typically 2% from the measured one, and at worst 35% too low."}, "notes": ["The indices and the reflectance, at normal incidence, hold well below the gap and above the vibrations, and the polarisability is by Clausius and Mossotti's relation. A single permittivity is a mean over directions, and the single index and the reflectance follow from the mean electronic permittivity. The principal indices are listed lowest first, and the birefringence is their spread.", "Tensors have x along a and y in the plane of a and b, and a Born tensor is that of the atom at its site's listed position, with a row for each direction of the field. An element's sites are numbered in the structure's order.", "The structure's stability wasn't tested in HSE06.", "The values leave out spin–orbit coupling.", "The remaining notes are on the crystal's structure and ground state.", "Without spin–orbit coupling, the gap in r²SCAN+rVV10 of a halide of Tl or Pb is typically about 10% too narrow."], "structure": {"cell": {"a": 4.682, "b": 7.351, "c": 7.562, "alpha": 106.57, "beta": 102.34, "gamma": 90.37}, "sites": [["Pb", "2i", 0.1668, 0.3529, 0.295], ["Sb", "2i", 0.352, 0.1832, 0.7824], ["F", "2i", 0.049, 0.0551, 0.8398], ["F", "2i", 0.1124, 0.1857, 0.5456], ["F", "2i", 0.2093, 0.4188, 0.8987], ["F", "2i", 0.2809, 0.5641, 0.5916], ["F", "2i", 0.3458, 0.6858, 0.2743], ["F", "2i", 0.4126, 0.8016, 0.976], ["F", "2i", 0.4838, 0.9458, 0.6688]], "relaxed_in": "r²SCAN+rVV10", "starting_structure": "a calculated one from the Materials Project"}, "values": {"electronic_permittivity": 2.56, "refractive_index": 1.6, "principal_refractive_indices": [1.591, 1.596, 1.613], "birefringence": 0.022, "reflectance_below_the_gap": 0.053, "electronic_polarisability_Å3_per_formula_unit": 9.93, "electronic_permittivity_tensor": [[2.59, 0, -0.02], [0, 2.53, 0], [-0.02, 0, 2.56]], "born_charges_e": [{"site": "Pb", "mean": 3.13, "tensor": [[3.39, 0.05, -0.01], [-0.02, 2.94, 0.08], [-0.11, 0.09, 3.05]]}, {"site": "Sb", "mean": 4.47, "tensor": [[4.34, -0.1, -0.17], [0.1, 4.5, -0.04], [0.05, -0.09, 4.56]]}, {"site": "F1", "mean": -1.0, "tensor": [[-1.09, -0.34, 0.09], [-0.34, -1.11, -0.01], [0.04, -0.05, -0.8]]}, {"site": "F2", "mean": -1.05, "tensor": [[-0.73, 0.02, -0.11], [0.01, -1.0, 0.47], [-0.12, 0.39, -1.42]]}, {"site": "F3", "mean": -1.01, "tensor": [[-0.89, 0.32, 0.11], [0.28, -1.17, -0.06], [0.07, -0.01, -0.97]]}, {"site": "F4", "mean": -1.46, "tensor": [[-2.05, 0.02, 0.07], [0.04, -0.77, -0.4], [0.05, -0.4, -1.55]]}, {"site": "F5", "mean": -1.03, "tensor": [[-1.13, -0.44, 0.11], [-0.49, -1.29, 0.11], [0.12, 0.19, -0.68]]}, {"site": "F6", "mean": -1.03, "tensor": [[-0.94, 0.06, -0.2], [0.02, -0.72, 0.07], [-0.23, 0.09, -1.42]]}, {"site": "F7", "mean": -1.02, "tensor": [[-0.9, 0.39, 0.12], [0.4, -1.38, -0.22], [0.13, -0.22, -0.77]]}]}, "ground_state": {"method": "r²SCAN+rVV10", "program": "dft", "energy_above_hull_meV_per_atom": 0, "magnetic_order": "none"}, "run_times": {"this_property": ["HSE06 single point (18 atoms, 12 k-points): 10 s on 16 vCPUs (AMD EPYC).", "HSE06 DFPT permittivity and Born charges with their ground state (18 atoms, 12 k-points, further k-points of its own for the field's response): 70 s on 16 vCPUs (AMD EPYC).", "Together these used 21 vCPU-minutes."]}}